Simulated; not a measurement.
{"fragment": "HiPr-amd", "formula": "C8H18N2", "abbreviations": {"HiPr-amd": "N,N'-diisopropylacetamidine, C8H18N2"}, "face": "NiSi(111)", "about": "Part of a network of reactions for the thermal atomic layer deposition of NiSi on itself. The slab was cut from the crystal at rev-vdW-DF2's lattice (a = 5.156, b = 3.364, c = 5.600 Å), and is 8.2 Å thick, with its lowest 57% of atoms held and Ni and Si outermost. In rev-vdW-DF2 it had the lowest surface energy, by only 1 to 3%, of 39 endings of 9 low-index faces that aren't polar, each in its smallest cell, at chemical potentials midway between those of the film's equilibria with its two neighbouring solids. In rev-vdW-DF2's tests of this slab with Cl, CO and an adatom, a finer k-mesh than the energies' moved an energy of adsorption by up to 0.01 eV (0.8%), a wider cell (where the site was the same) by 0.009 eV (0.7%), and more held layers by 0.03 eV (2.3%), where the percentages are of those energies' mean size.", "method": "Plane-wave PAW DFT. rev-vdW-DF2 made the structures and vibrations, from starts that learned potentials proposed, and r²SCAN+rVV10, optB88-vdW and RPBE are single points on those structures. optB88-vdW is close kin to rev-vdW-DF2, so their agreement shows little, and RPBE has no dispersion, so it binds large fragments too weakly. A star marks what is adsorbed. Each fragment is alone in its cell on a clean face, where a film that grows is crowded and rough. Energies are electronic, with no zero-point energy unless they say so. The slab is Ni56Si64, with its lowest 68 atoms held, in a cell of 1.54 nm² by 27.5 Å, with a dipole correction. Its k-mesh is 2×2 shifted for structures and 3×3 shifted for energies, which are extrapolated from a Gaussian smearing of 0.2 eV. Each energy had a search for lower electronic states. rev-vdW-DF2's also tested for a magnet, and the other methods have spin only where it found one. Free molecules and solids were relaxed in rev-vdW-DF2 too, in cells and meshes of their own, and each method has one cutoff for them and the slab. Atoms count as bonded within 1.22 times the sum of their covalent radii plus 0.1 Å, and hollows of different stacking aren't told apart. Wavenumbers are with the slab held still, so by the reduced mass the stretch of a bond to one of its atoms is too low, by up to about half where that atom is much the lighter.", "search": "The learned potential PET-MAD relaxed 112 starts, which were made by docking it at random sites. It then tried 96 changes to the lowest. Another learned potential relaxed 144 more starts. DFT relaxed 5 of the proposed structures. Its state came from none of those searches' starts, but from a second search or a saddle's descent.", "known_errors": ["Against 9 binding energies of H, O and small molecules on Ru, Rh and Ir, derived from measurements, the mean absolute error was 0.33 eV (29% of the mean size) in rev-vdW-DF2, 0.49 (43%) in r²SCAN+rVV10, 0.33 (29%) in optB88-vdW and 0.29 (25%) in RPBE. In rev-vdW-DF2, all of them were too strong. RPBE's error is mostly that of NH₃ and two alkanes, which it binds too weakly or not at all. In rev-vdW-DF2, 7 differences between them of over 0.2 eV (0.61 on average) were 25% off, and 100% had the right sign. So rev-vdW-DF2 missed our pass mark (0.2 eV and 25%, with differences under 50% off and 85% right in sign). Trends between faces are barely tested. No measured case had a halogen, a precursor or a large ligand, or was on Mo or a compound.", "A random 75 early fragments were searched again, about three times as hard and from another seed. In rev-vdW-DF2 that found a state over 0.1 eV lower (3% of a mean formation energy) in 6 of them, by at most 0.8 eV. The larger ones among them had had about 50 to 65 starts on PET-MAD, where later ones have 112."], "adsorption_energy_eV": {"reaction": "HiPr-amd(g) → HiPr-amd*", "rev-vdW-DF2": -2.34, "r²SCAN+rVV10": -2.68, "optB88-vdW": -2.41, "RPBE": -0.24, "range": "2.44 eV, 127% of their mean size (0.34 eV without RPBE)", "signs": "agree"}, "formation_energy_eV": {"reaction": "8 CH4(g) + 2 NH3(g) → HiPr-amd* + 10 H2(g)", "rev-vdW-DF2": 4.36, "r²SCAN+rVV10": 4.93, "optB88-vdW": 4.22, "RPBE": 8.01, "range": "3.79 eV, 70% of their mean size (0.71 eV without RPBE)", "signs": "agree"}, "desorption": {"about": "Whole, by detailed balance with an ideal gas, assuming that every collision sticks with no barrier, on 15 sites a nm². It may react sooner. The adsorbate's atoms vibrate harmonically on a rigid slab, with imaginary modes and those under 50 cm⁻¹ raised to that, which understates the entropy of what is loosely bound.", "°C": [200, 300, 400], "rev-vdW-DF2_zero_point_change_on_adsorbing_eV": 0.05, "free_energy_of_adsorption_at_10_Pa_eV": {"rev-vdW-DF2": [-0.68, -0.34, -0.01], "r²SCAN+rVV10": [-1.02, -0.68, -0.35], "optB88-vdW": [-0.76, -0.42, -0.08]}, "log10_rate_constant_per_s": {"rev-vdW-DF2": [-3.4, 0.8, 3.7], "r²SCAN+rVV10": [-7.1, -2.2, 1.2], "optB88-vdW": [-4.2, 0.1, 3.1], "range": [3.7, 3.0, 2.5]}, "unbound_at_this_structure_or_too_weakly_bound_for_a_rate_in": ["RPBE"]}, "in_rev-vdW-DF2": {"bonded": "C to 1 Si; N to 1 Si (×2)", "bonds_to_the_slab_Å": {"C5–Si(s)": [2.03], "N6–Si(s)": [1.78], "N17–Si(s)": [1.95]}, "own_bonds_Å": {"C1–C5": 1.52, "C5–N6": 1.45, "N6–C7": 1.49, "C7–C9": 1.53, "C7–C13": 1.53, "C5–N17": 1.58, "N17–C19": 1.52, "C19–C21": 1.52, "C19–C25": 1.53}, "bader_charge_e": -1.37, "bader_charges_e": {"C1": 0.02, "C5": 0.05, "N6": -1.38, "C7": 0.35, "C9": 0.01, "C13": 0.01, "N17": -1.16, "C19": 0.27, "C21": 0.03, "C25": 0.02}, "work_function_eV": {"clean": 4.92, "with_it": 3.92}, "largest_move_of_a_slab_atom_Å": 0.49, "wavenumbers_cm-1": "43 55 85 98 116 144 170 183 202 215 223 244 257 261 277 303 325 359 381 392 415 431 483 553 593 639 705 781 838 868 900 901 914 918 939 976 1020 1050 1068 1095 1101 1105 1137 1159 1166 1188 1285 1295 1323 1344 1344 1355 1360 1365 1373 1389 1419 1422 1424 1434 1437 1441 1442 1446 1453 1458 2861 2930 2933 2937 2942 2943 2956 2990 2999 3003 3005 3010 3016 3020 3025 3028 3031 3079", "poses_and_their_eV_above_it_on_the_structures_mesh": [["C to 1 Si; N to 1 Si (×2)", 0.0], ["C to 1 Si; N to 1 Si (×2)", 0.26], ["N to 1 Si", 0.34]], "structure_Å": "C1 0.00 0.00 2.64; H2 0.66 0.88 2.57; H3 -1.03 0.37 2.50; H4 0.09 -0.43 3.65; C5 0.34 -0.98 1.52; N6 1.66 -1.58 1.59; C7 2.43 -1.57 2.86; H8 1.70 -1.59 3.68; C9 3.30 -2.83 2.99; H10 3.75 -2.85 3.99; H11 2.72 -3.75 2.85; H12 4.12 -2.82 2.26; C13 3.30 -0.32 3.02; H14 2.73 0.61 2.88; H15 3.75 -0.30 4.02; H16 4.12 -0.33 2.28; N17 -0.83 -2.04 1.40; H18 -1.64 -1.42 1.20; C19 -1.30 -2.97 2.51; H20 -1.91 -3.71 1.95; C21 -0.18 -3.73 3.19; H22 0.49 -4.19 2.46; H23 -0.63 -4.53 3.79; H24 0.40 -3.09 3.87; C25 -2.25 -2.26 3.48; H26 -2.75 -3.02 4.09; H27 -3.03 -1.70 2.94; H28 -1.72 -1.58 4.16; Si(s) 0.05 -0.05 -0.26; Si(s) 2.37 -2.03 0.03; Si(s) -0.68 -2.97 -0.31"}, "run_times": ["a search for a fragment's poses with the learned potential PET-MAD (148 atoms): 1,352 s on 16 vCPUs (Intel Xeon).", "relaxations with a learned potential, and not DFT (148 atoms): 31 s on one shared H100.", "rev-vdW-DF2 relaxation of a slab, 6 runs (120 to 148 atoms): 55 to 1,560 s each on 16 vCPUs (AMD EPYC, Intel Xeon).", "rev-vdW-DF2 single point on a slab, with a search for lower electronic states, 3 runs (120 to 148 atoms): 36 to 698 s each on 16 vCPUs (AMD EPYC).", "r²SCAN+rVV10 single point on a slab, with a search for lower electronic states, 2 runs (120 to 148 atoms): 214 to 813 s each on 16 vCPUs (AMD EPYC, Intel Xeon).", "optB88-vdW single point on a slab, with a search for lower electronic states, 2 runs (120 to 148 atoms): 69 to 134 s each on 16 vCPUs (AMD EPYC).", "RPBE single point on a slab, with a search for lower electronic states, 2 runs (120 to 148 atoms): 54 to 77 s each on 16 vCPUs (AMD EPYC).", "rev-vdW-DF2 force constants of an adsorbate by finite differences in the DFT code, 5 runs (148 atoms): 1,013 to 1,887 s each on 16 vCPUs (AMD EPYC, Intel Xeon)."]}